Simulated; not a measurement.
{"formula": "KAgNpTe3", "space_group": "Cmcm", "property": "magnetic ordering temperature, exchange couplings and magnons", "method": {"name": "r²SCAN linear response, with a classical Monte Carlo", "program": "The DFT code and UppASD 6.0.2", "known_error": "Our tests had too few crystals with such spins to give its error."}, "notes": ["These values belong to the calculated collinear order, which may well not be the real one, and another order would have others.", "The spins are turned slightly, with all the electrons free to relax, and the energy is mapped on E = −Σ J e·e over pairs of unit vectors, so a positive J favours parallel spins.", "The response is on a k-mesh of 40 points, with 252 empty bands and a smearing of 0.05 eV.", "The Curie–Weiss temperature is much rougher than an ordering temperature, and can have the wrong sign where couplings compete.", "With the same couplings, quantum spins S would have mean-field and Curie–Weiss temperatures (S + 1)/S times as large as these classical ones.", "The remaining notes are on the crystal's structure and ground state.", "A partly filled 5f shell has several states in r²SCAN, and a calculation can end in one that is up to 0.1 eV per atom above the lowest, with another gap and another ranking of the magnetic orders.", "The ground state's moments on neptunium are the spins alone, without the orbital moments that spin–orbit coupling brings. The real moments on neptunium, and their order, may be quite different, or they may vanish.", "With moments on an open 5f shell, the gap in r²SCAN+rVV10 was typically one to two thirds of HSE06's in our tests, both without spin–orbit coupling, which may narrow them.", "r²SCAN+rVV10 can choose the wrong magnetic order, or give one to a crystal that really has none."], "caution": "Some of these results are doubtful; see the notes after them.", "structure": {"cell": {"a": 4.441, "b": 15.254, "c": 11.47}, "sites": [["K", "4c", 0, 0.2459, 0.25], ["Ag", "4c", 0, 0.537, 0.25], ["Np", "4a", 0, 0, 0], ["Te", "4c", 0, 0.9257, 0.25], ["Te", "8f", 0, 0.3647, 0.5479]], "relaxed_in": "r²SCAN+rVV10", "starting_structure": "a calculated one, made by putting other elements into a structure from the Materials Project or the Crystallography Open Database and relaxing it with the learned potential PET-OMat"}, "values": {"neel_temperature_K": null}, "ground_state": {"method": "r²SCAN+rVV10", "program": "dft", "energy_above_hull_meV_per_atom": 9, "magnetic_order": "antiferromagnetic"}, "notes_on_the_results": {"notes": ["Because of the f moments of Np, none of the figures below is given as a value.", "In this calculation it is an insulator. Its spins are Np 3.12 μB, with what they induce around them. Spin–orbit coupling is left out, and the functional describes the f moments of Np badly, so what follows may be far from the truth.", "The chief couplings in meV, each with the first atom's number of such neighbours and how their spins lie: Np–Np −3.05 (2 at 4.44 Å, opposed), −0.83 (2 at 5.74 Å, opposed), +0.13 (4 at 7.25 Å, parallel), −0.18 (4 at 7.94 Å, half opposed), −1.91 (2 at 8.88 Å, parallel), −0.50 (4 at 10.13 Å, half opposed). They are chosen by strength, number and nearness, and the strongest left out is Np–Np −0.24 (2 at 11.47 Å, parallel).", "All of one atom's couplings add up to: Np +5.10 meV. In such a sum each counts as positive where it favours this order. The model fades them out between 7 and 14 Å, and each sum is of the faded ones, though the chief couplings are given whole. In the model, parallel spins lie 8.9 meV per spin above this order, with the structure held.", "Cooled in UppASD, the model ends in a spiral or canted state, 1.1 meV per spin below this order. That gain is 30.1% of the cooled state's energy. In that state the Np–Np pairs at 4.44 Å that are opposed in this order have a mean cosine of −0.50, and the Np–Np pairs at 8.88 Å that are parallel in this order have a mean cosine of −0.50.", "In a classical Monte Carlo (UppASD) the cooled state orders at 14 K, against 28 K in mean field. That state isn't the collinear order that was calculated. Couplings from small turns may not hold so far from the calculated order, so they suggest only that turning some spins would lower it. The order's stiffness depends on distant couplings, which fade out of the model between 7 and 14 Å, so the Monte Carlo's figure is rough. The Curie–Weiss temperature is −49 K for these classical spins.", "In our tests this response put near neighbours' couplings up to about 4 meV too far in favour of the order that it started from. With couplings as weak as these, that can decide whether the order is stable, and raise its temperature and its magnons' energies and speeds.", "The remaining notes are on the crystal's structure and ground state.", "The ground state's band edges weren't searched for again with spin–orbit coupling, so its gap with that may be too wide."]}, "run_times": {"this_property": ["r²SCAN single point (24 atoms, 20 k-points, spin-polarised, light settings): 43 s on 16 vCPUs (Intel Xeon).", "r²SCAN single point with exchange couplings (24 atoms, 40 k-points, spin-polarised): 9.1 min on 32 vCPUs (Intel Xeon).", "UppASD, classical Heisenberg Monte Carlo temperature scan with the model's ground state (4 spins and 116 couplings per cell, supercells of some thousands of spins): 29 s on 16 vCPUs (Intel Xeon).", "Together these used 5.2 vCPU-hours."]}}